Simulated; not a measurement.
{"formula": "BeP2", "space_group": "P2_1/c", "property": "refractive index and optical absorption", "method": {"name": "r²SCAN by independent particles, moved to HSE06's gap, without excitons, local fields, phonons or spin–orbit coupling", "program": "dft", "known_error": "In our tests on 54 crystals with direct gaps over 1.2 eV, it missed the refractive index measured below the gap by 3% on average, while Abbe numbers were about a quarter too high, and absorption near the edge was often only half the measured."}, "notes": ["The onsets share the error of HSE06's gap. In our tests on 150 semiconductors to which it gave 1 to 4 eV, HSE06 missed the measured gap by 0.3 eV on average, and was up to about 1 eV too narrow in ionic ones.", "The remaining notes are on the crystal's structure and ground state.", "The gap in r²SCAN is typically 20 to 30% too narrow, by our tests."], "caution": "Some of these results are doubtful; see the notes after them.", "values": {"refractive_index_at_long_wavelengths": 2.89, "electronic_permittivity": 8.35, "refractive_index_at_589_nm": 3.17, "refractive_index_at_589_nm_by_polarisation": {"along b": 3.07, "perpendicular to the bc plane": 3.14, "along c": 3.3}, "birefringence_at_long_wavelengths": 0.086, "birefringence_at_589_nm": 0.222, "abbe_number": null, "onset_of_direct_absorption_at_1_per_μm_eV": 2.04, "onset_above_band_gap_eV": 0.31, "onset_of_direct_absorption_at_10_per_μm_eV": 3.56, "direct_absorption_at_589_nm_per_μm": 1.9, "efficiency_of_an_ideal_solar_cell_0.5_μm_thick_by_direct_absorption_percent": 17.3}, "structure": {"cell": {"a": 8.202, "b": 6.884, "c": 7.078, "beta": 102.45}, "sites": [["Be", "4e", 0.0906, 0.2495, 0.3974], ["Be", "4e", 0.3876, 0.5944, 0.2224], ["P", "4e", 0.057, 0.7464, 0.8894], ["P", "4e", 0.2367, 0.5129, 0.4303], ["P", "4e", 0.24, 0.5105, 0.9386], ["P", "4e", 0.3889, 0.5808, 0.7213]], "relaxed_in": "r²SCAN", "starting_structure": "a guess, made by putting other elements into another crystal's structure, and relaxing or resizing it with learned potentials"}, "ground_state": {"method": "r²SCAN", "program": "dft", "energy_above_hull_meV_per_atom": 0, "magnetic_order": "none"}, "notes_on_the_results": {"notes": ["Every transition is moved up by 0.49 eV, which makes the least direct gap 1.76 eV, as in HSE06. The band gap in HSE06 is 1.72 eV, and without phonons nothing is absorbed between the two.", "The transition across r²SCAN's least direct gap, at Γ, is forbidden or nearly so: its Kane energy 2|p|²/m is under 0.01 eV. The first transition at that point whose mean Kane energy is 1 eV or more lies 1.56 eV higher.", "Some polarisation reaches 1 per μm at 2.00 eV, and at 2.37 eV all of them do, a spread of 0.37 eV. The first polarisation lies at 7° from c and the last along b, 90° apart.", "Up to 9 eV, the mean ε₂, smoothed, has peaks of 0.72 at 2.3 eV and 16 at 6.4 eV.", "Light of 589 nm lies above the direct gap, so the index there is the real part of a complex one, which we haven't tested and which can change fast with the wavelength. The mean index rises by 0.0875 from 656 to 486 nm, for an Abbe number of 24.8, which doesn't count, since the crystal absorbs at or near those wavelengths.", "Sunlight (AM1.5G) offers 21.8 mA/cm² above the band gap of 1.72 eV, of which a film 500 nm thick on a mirror, with no reflection at its front, absorbs 13.3. With only the radiative loss of a perfect absorber with that gap, a film's efficiency would be 17.3%."]}, "run_times": {"this_property": ["HSE06 single point with band energies (24 atoms, 40 k-points, bands at 2 k-points): 16 s on 32 vCPUs (AMD EPYC).", "r²SCAN single point with independent-particle optics, 2 runs (24 atoms, 40 k-points): 11 s (1 k-point for the optics, 32 empty bands) and 8.7 min (80 empty bands) on 4 vCPUs (AMD EPYC).", "Together these used 44 vCPU-minutes."]}}